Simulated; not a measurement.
{"formula": "SrFeGa4", "space_group": "Pmma", "property": "magnetic ground state among collinear orders", "method": {"name": "r²SCAN", "program": "dft", "known_error": "On metals of V to Ni other than oxides and halides in our tests, it told rightly whether a magnet has a net moment or is an antiferromagnet in 82 of 96, made strong magnets' net moments 14% too large on average, and gave moments to 13 of 22 that have no magnetic order. Its competing phases and elements may have used any of our builds. Put on one zero, their energies agreed within 0.13 meV per atom in nine of ten, but about one magnetic run in fifty ended in another state."}, "notes": ["The moments are spins alone, and a site's is that within a sphere whose radius is about 0.4 of its atom's shortest bond.", "A label such as Ga1 counts that element's sites, in the structure's order.", "r²SCAN puts the magnetic metals Cr, Fe and Co too low in energy beside many of their compounds, so one that has been made can seem unstable, most of all where that element is among its competing phases.", "Plain r²SCAN's moments in the antiferromagnetic metals that we tested were about right where the measured ones are large, but 1 to 2 μB too high where those are about 2 μB or less. Plain r²SCAN also gives moments, small or large, to many metals that have no magnetic order."], "caution": "Some of these results are doubtful; see the notes after them.", "values": {"magnetic_order": "antiferromagnetic", "kind_of_order_is_decided_in_this_method": true, "net_moment_μB_per_formula_unit": 0.0, "site_moments_μB": {"Fe": [2.15, -2.15], "Ga1": [0.04, -0.04]}, "list_of_orders": [{"order": "spins opposed in none of the Fe–Fe pairs at 3.94 Å, all at 4.67 Å and none at 6.24 Å", "energy_meV_per_magnetic_atom": -34}, {"order": "the ground state's order (spins opposed in all of the Fe–Fe pairs at 3.94 Å, none at 4.67 Å and none at 6.24 Å)", "energy_meV_per_magnetic_atom": -30}, {"order": "spins opposed in none of the Fe–Fe pairs at 3.94 Å, all at 4.67 Å and all at 6.24 Å", "energy_meV_per_magnetic_atom": -27}, {"order": "spins opposed in none of the Fe–Fe pairs at 3.94 Å, none at 4.67 Å and all at 6.24 Å", "energy_meV_per_magnetic_atom": -8.2}, {"order": "parallel spins", "energy_meV_per_magnetic_atom": 0}]}, "structure": {"cell": {"a": 7.834, "b": 3.968, "c": 7.388}, "sites": [["Sr", "2e", 0.25, 0, 0.3887], ["Fe", "2e", 0.25, 0, 0.825], ["Ga", "2a", 0, 0, 0], ["Ga", "2f", 0.25, 0.5, 0.0536], ["Ga", "4j", 0.0691, 0.5, 0.7187]], "relaxed_in": "r²SCAN", "starting_structure": "a calculated one from the Alexandria database"}, "ground_state": {"method": "r²SCAN", "program": "dft", "energy_above_hull_meV_per_atom": 155}, "notes_on_the_results": {"notes": ["By their coarse meshes of k-points, the list's energies can be several meV off.", "Spins are opposed in all of the Fe–Fe pairs at 3.97 Å and in none at 4.69 Å. The spins form alternating (010) layers, 4.0 Å apart.", "This is the lowest state found from 18 collinear starts. The list's distances and energies, per Fe, are from rougher runs with fewer k-points, on the structure relaxed from parallel spins. With the two compared states relaxed and with the full k-points, this state lies 34 meV per Fe below parallel spins. The order that is lowest in the list ends 6.8 meV per Fe above this one. The list leaves out further states, from +0.7 up."]}}